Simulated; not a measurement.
{"formula": "NiCo2O4", "space_group": "Imma", "property": "band gap", "method": {"name": "HSE06, without phonons or spin–orbit coupling", "program": "dft", "known_error": "In our tests on 44 magnetic insulators of 3d metals, HSE06 missed the measured gap, mostly an edge of absorption, by 0.7 eV on average, and was usually too wide."}, "notes": ["Whether the gap is direct is judged in the zone of the magnetic cell, which is twice as large as the crystal's primitive cell and folds its bands.", "If this gap lies between the filled and the empty d levels of Co, HSE06 may overstate it, since in pyrite it sets such levels over 1 eV farther apart than GW does (Zhang and Jiang, 2021, Front. Chem. 9, 747972).", "Excitations within a partly filled d shell can absorb light far below this gap.", "The remaining notes are on the crystal's structure and ground state.", "r²SCAN+U can choose the wrong magnetic order, or give one to a crystal that really has none."], "structure": {"cell": {"a": 5.682, "b": 5.911, "c": 7.805}, "sites": [["Ni", "4e", 0, 0.25, 0.6383], ["Co", "4a", 0, 0, 0], ["Co", "4c", 0.25, 0.25, 0.25], ["O", "8h", 0, 0.0377, 0.2427], ["O", "8i", 0.2207, 0.25, 0.0058]], "relaxed_in": "r²SCAN+U (U = 2.4 eV on Ni and 2.3 eV on Co)", "starting_structure": "a calculated one from the Materials Project"}, "values": {"band_gap_eV": 3.32, "gap_type": "indirect", "least_direct_gap_eV": 3.37, "sizes_of_the_largest_moments_within_atomic_spheres_μB": {"Ni": 1.65}}, "ground_state": {"method": "r²SCAN+U", "program": "dft", "energy_above_hull_meV_per_atom": 20, "band_gap_eV": 2.24, "magnetic_order": "antiferromagnetic"}, "notes_on_the_results": {"notes": ["The remaining notes are on the crystal's structure and ground state.", "The crystal's relaxation began in space group P-1 with 14 atoms in the primitive cell, and ended within 0.03 Å of the higher symmetry of space group Imma."]}, "run_times": {"this_property": ["HSE06 single point with band energies (28 atoms, 30 k-points, bands at 7 k-points, spin-polarised): 2.2 min on 16 vCPUs (AMD EPYC)."]}}